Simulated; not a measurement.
{"formula": "C8H16Au2N8Zn", "space_group": "C2/m", "property": "Seebeck coefficient against doping and temperature", "of": {"carriers": "holes"}, "method": {"name": "Boltzmann equation at a constant relaxation time, on HSE06's bands with spin–orbit coupling, as our own script fitted them to its levels and r²SCAN's", "program": "The DFT code and BoltzTraP2 26.3.1", "known_error": "In our only tests with gaps over 1 eV in r²SCAN, on three oxides and TiCoSb, whose gaps reach 2.2 eV, it fell short of all 14 measured coefficients, typically by a third."}, "notes": ["BoltzTraP2 interpolated the bands from 378 k-points that symmetry leaves distinct, and misses further points near the edges by about 1 meV.", "Each mass is that of one parabolic band with as many holes and the same conductivity or Seebeck coefficient.", "While one sign of carrier conducts, the coefficient depends on how the relaxation time changes with energy, and not on its length. The second set of values has scattering in proportion to the density of states, which in doped crystals missed measurements by more, nearly always falling short, and sometimes had the wrong sign.", "The highest power factor is sought among the dopings of 10¹⁷ to 10²¹ per cm³ that give the coefficient the carriers' own sign, and leave the Fermi level within 0.5 eV of the gap.", "Doping only moves the Fermi level in the static crystal's bands, which is crude at 10²¹ per cm³. Phonon drag and polarons are left out, and whether the crystal can be so doped or so heated isn't calculated.", "The remaining notes are on the crystal's structure and ground state.", "The gap in r²SCAN+rVV10 is typically 20 to 30% too narrow, by our tests.", "With spin–orbit coupling a gap in r²SCAN+rVV10 is usually too narrow, so it needn't be nearer the real one than the gap without."], "caution": "Some of these results are doubtful; see the notes after them.", "structure": {"cell": {"a": 10.383, "b": 13.021, "c": 6.194, "beta": 121.41}, "sites": [["Zn", "2a", 0, 0, 0], ["Au", "2b", 0, 0.5, 0], ["Au", "2d", 0, 0.5, 0.5], ["C", "4h", 0, 0.3479, 0.5], ["C", "4i", 0.2842, 0, 0.8949], ["C", "8j", 0.0847, 0.2156, 0.0929], ["N", "4h", 0, 0.2587, 0.5], ["N", "4i", 0.1615, 0, 0.8541], ["N", "8j", 0.1234, 0.1226, 0.2502], ["H", "8j", 0.0913, 0.1328, 0.3788], ["H", "8j", 0.119, 0.2859, 0.206], ["H", "8j", 0.1433, 0.2122, -0.0107], ["H", "8j", 0.2368, 0.1114, 0.3484]], "relaxed_in": "r²SCAN+rVV10", "starting_structure": "a measured one from the Crystallography Open Database"}, "values": {"net_doping_per_cm3": [1e+18, 1e+19, 1e+20, 1e+21], "seebeck_coefficient_microvolt_per_K": {"300 K": [607, 409, 210, 19], "600 K": [648, 450, 249, 39], "900 K": [668, 470, 269, 55]}, "seebeck_coefficient_with_scattering_by_density_of_states_microvolt_per_K": {"300 K": [614, 417, 232, 37], "600 K": [683, 485, 286, 65], "900 K": [706, 508, 307, 81]}, "seebeck_coefficient_by_axis_microvolt_per_K": {"best conducting": {"300 K": [608, 410, 211, 19], "600 K": [649, 450, 249, 39], "900 K": [668, 470, 269, 54]}, "second": {"300 K": [530, 331, 128, 51], "600 K": [576, 377, 176, 116], "900 K": [627, 429, 235, 173]}, "third": {"300 K": [527, 328, 126, 28], "600 K": [575, 376, 176, 48], "900 K": [612, 414, 216, 95]}}, "conductivity_over_relaxation_time_1e18_per_ohm_m_s": {"300 K": [0.062, 0.62, 6.1, 56], "600 K": [0.06, 0.6, 5.9, 55], "900 K": [0.058, 0.58, 5.8, 55]}, "conductivity_over_relaxation_time_by_axis_1e18_per_ohm_m_s": {"best conducting": {"300 K": [0.18, 1.8, 18, 170], "600 K": [0.18, 1.8, 18, 170], "900 K": [0.17, 1.7, 17, 160]}, "second": {"300 K": [0.0017, 0.016, 0.13, 0.23], "600 K": [0.00087, 0.0085, 0.074, 0.34], "900 K": [0.00064, 0.0063, 0.058, 0.52]}, "third": {"300 K": [0.00048, 0.0047, 0.037, 0.079], "600 K": [0.00024, 0.0024, 0.021, 0.084], "900 K": [0.00018, 0.0017, 0.016, 0.096]}}, "fermi_level_below_the_valence_band_top_eV": {"300 K": [-0.12, -0.06, 0.0, 0.23], "600 K": [-0.29, -0.17, -0.04, 0.23], "900 K": [-0.46, -0.28, -0.09, 0.24]}, "conductivity_mass_in_electron_masses": {"300 K": [0.45, 0.45, 0.46, 0.51], "600 K": [0.47, 0.47, 0.48, 0.51], "900 K": [0.48, 0.48, 0.49, 0.51]}, "seebeck_mass_in_electron_masses": {"300 K": [2.4, 2.4, 2.3, 0.65], "600 K": [1.7, 1.6, 1.6, 0.65], "900 K": [1.3, 1.3, 1.2, 0.62]}, "highest_power_factor_over_relaxation_time_1e10_W_per_m_K2_s": {"300 K": 28, "600 K": 41, "900 K": 50}, "doping_at_that_power_factor_per_cm3": {"300 K": 1e+20, "600 K": 2e+20, "900 K": 3e+20}, "seebeck_coefficient_at_that_power_factor_microvolt_per_K": {"300 K": 177, "600 K": 184, "900 K": 186}, "gap_of_these_bands_eV": 2.54}, "ground_state": {"method": "r²SCAN+rVV10", "program": "dft", "energy_above_hull_meV_per_atom": 156, "magnetic_order": "none"}, "notes_on_the_results": {"notes": ["The bands are r²SCAN's, corrected by a fit to HSE06's own levels at 36 k-points. Near the edges the fit misses a point that is left out of it by about 1 meV, on average.", "The bands have a gap of 2.54 eV, against a gap of 1.95 eV in r²SCAN with spin–orbit coupling.", "Within 0.3 eV of their top, the valence bands have maxima at Γ (one valley).", "The values without an axis are for grains of all orientations side by side. In so low a symmetry the axes are the conductivity's principal ones, which are found anew at each doping and temperature. It can conduct under 5% as well along the second and along the third as it does at best, so the coefficient there is of little use.", "The remaining notes are on the crystal's structure and ground state.", "Its volume ends 7% smaller than in the measured structure from which it began. The calculation leaves out thermal and zero-point expansion."]}, "run_times": {"this_property": ["r²SCAN single point (35 atoms, 24 k-points): 12 s on 4 vCPUs (AMD EPYC).", "r²SCAN single point (35 atoms, 120 k-points): 12 s on 16 vCPUs (AMD EPYC).", "r²SCAN single point with band energies (35 atoms, 24 k-points, bands at 81 k-points): 7 s on 16 vCPUs (AMD EPYC).", "r²SCAN single point with band energies (35 atoms, 24 k-points, bands at 5 k-points): 14 s on 4 vCPUs (AMD EPYC).", "r²SCAN+SOC single point with band energies, 7 runs (35 atoms, 24 k-points): from 13 s (bands at 6 k-points) to 52 s (bands at 88 k-points) on 16 vCPUs (AMD EPYC), summing to 4.0 min.", "Gaussian-process model of a hybrid's correction to the bands, 3 runs: 1 s each on 4 vCPUs (Intel Xeon), summing to 3 s.", "HSE06+SOC single point with band energies, 2 runs (35 atoms, 12 k-points, light settings): 2.5 min (bands at 12 k-points) and 2.8 min (bands at 18 k-points) on 16 vCPUs (AMD EPYC).", "BoltzTraP2, band interpolation and Boltzmann transport (35 atoms, 3 bands, 378 irreducible k-points): 3 s on 4 vCPUs (Intel Xeon).", "BoltzTraP2, band interpolation and search for valleys (35 atoms, 3 bands, 378 irreducible k-points): 2 s on 4 vCPUs (Intel Xeon).", "Together these used 2.6 vCPU-hours."]}}